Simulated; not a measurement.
{"guest": "Ta", "face": "RuAl(110)", "about": "Ta in place of Al, from the face inwards. That bears on whether it gathers at the face of a growing film of RuAl, or is buried in it. The face was cut from the crystal with a = 2.99 Å, with Al and Ru outermost. In r²SCAN+rVV10 a thinner clean slab has a lower magnetic state, which isn't used.", "method": "Plane-wave PAW DFT in VASP 6.6.1, with its usual datasets at 450 eV. rev-vdW-DF2 made the structures, from the proposals of the learned potential PET-MAD. RPBE, BEEF-vdW and r²SCAN+rVV10 are single points on those, with all lengths scaled to each one's own lattice. The face is an ideal one, in a small cell with no other defect, and energies are electronic unless they say otherwise. The slab is Al36Ru36, 10.6 Å thick with its lowest 24 atoms held, in a cell of 0.76 nm² by 24.1 Å. Its k-mesh is 3×3 for structures and 4×4 shifted for energies, which are extrapolated from a Gaussian smearing of 0.2 eV, and have a dipole correction. The slab's runs have no spin, and each state was tested for a magnet from one start in rev-vdW-DF2. Against rev-vdW-DF2's, lengths are +1.0% in RPBE, +0.6% in BEEF-vdW, -0.4% in r²SCAN+rVV10. The guest is counted from solid Ta, and the atom that it replaces from solid Al, which needn't be in equilibrium with this compound.", "search": "One Al atom was replaced in each of 3 of its planes. At each site, PET-MAD relaxed 32 starts up to 1.5 Å off the site, and DFT the lowest one or two that stayed within 2.4 Å of it and left the other atoms on theirs. Any structure in which whole planes of the film had slid was set aside, even if lower, since these values are for the unfaulted film. The guest may be lower between the atoms, on top of the face, or where a neighbour has filled the site, none of which is sought here, and nor is any barrier.", "known_errors": ["Our check against measurements, mostly quoted ones, had only lone atoms in pure metals, with no halogen and only two on a lattice site. It added the interstitials' zero-point energies. For the deepest H's energy against the enthalpy of solution in the bulk, in 14 cases (H), rev-vdW-DF2 was off by a mean 0.11 eV (24% of their mean size), and by 21% in the changes between them, which met our mark. The first figure is 42% in RPBE, 52% in BEEF-vdW and 23% in r²SCAN+rVV10. For the face's state against the deepest, beside the enthalpy of segregation, in 15 cases (C, S, Si and H), rev-vdW-DF2 was off by a mean 0.29 eV (23% of their mean size), and by 56% in the changes between them, which missed our mark. The first figure is 25% in RPBE, 25% in BEEF-vdW and 30% in r²SCAN+rVV10. Those on a lattice site were off by 0.70 eV (50%) and 0.75 eV (79%), against measurements that we had marked beforehand as weak.", "In random samples, the differences between a case's states and tops moved by a mean 0.01 eV (1% of their mean size) and at most 0.10 eV, in 174 cases, with two more k-points each way in rev-vdW-DF2. Lone atoms' formation energies then moved by a mean 0.01 eV (1% of their mean size) and at most 0.14 eV, in 171 cases. The Bader charges' grid wasn't tested.", "Our DFT code, a second code with its own datasets, differed on the energies between states and tops by a mean 0.02 eV (1% of their mean size) and at most 0.14 eV, in 122 cases, and in r²SCAN+rVV10 by a mean 0.02 eV (1% of their mean size) and at most 0.15 eV, in 122 cases. It didn't repeat the formation energies.", "On lattice sites, a larger slab moved those differences in rev-vdW-DF2 by a mean 0.11 eV (13% of their mean size) and at most 0.53 eV, in 18 cases, and the formation energies by a mean 0.09 eV (5% of their mean size) and at most 0.59 eV, in 20 cases.", "Between the atoms, a larger slab moved those differences in rev-vdW-DF2 by a mean 0.08 eV (4% of their mean size) and at most 0.37 eV, in 9 cases, and the formation energies by a mean 0.05 eV (4% of their mean size) and at most 0.20 eV, in 9 cases.", "With three times the starts, on the same potential, 1 of 119 states and 1 of 15 tops were new or over 0.05 eV lower."], "sites": [{"site_under_the_outermost_atoms_Å": 0.0, "the_guest_lies": "in the site", "formation_energy_eV": {"rev-vdW-DF2": 0.01, "RPBE": -0.01, "BEEF-vdW": 0.08, "r²SCAN+rVV10": -0.01, "range": "0.09 eV, of values near zero", "signs": "too near zero to tell"}, "energy_over_that_at_4.2_Å_eV": {"rev-vdW-DF2": 0.47, "RPBE": 0.46, "BEEF-vdW": 0.48, "r²SCAN+rVV10": 0.51, "range": "0.05 eV, 10% of their mean size", "signs": "agree"}, "in_rev-vdW-DF2": {"move_off_the_site_Å": 0.01, "height_over_the_clean_face's_outermost_atoms_Å": 0.01, "nearest_neighbours_Å": {"Ru": [2.58, 2.58, 2.6, 2.6, 2.61, 2.61], "Al": [3.01, 3.01, 3.02, 3.02]}, "bader_charge_e": 1.02, "largest_move_of_a_film_atom_Å": 0.08, "it_and_its_neighbours_Å": "Ta 0.00 0.00 0.01; Ru 0.50 -1.42 -2.09; Ru -0.50 1.42 -2.09; Ru 1.47 2.15 -0.01; Ru -1.47 -2.15 -0.01; Ru -2.51 0.73 -0.01; Ru 2.51 -0.73 -0.01; Al 2.00 0.71 -2.12; Al -2.01 -0.71 -2.12; Al 1.02 -2.84 0.07; Al -1.02 2.84 0.07"}}, {"site_under_the_outermost_atoms_Å": 2.1, "the_guest_lies": "in the site", "formation_energy_eV": {"rev-vdW-DF2": -0.51, "RPBE": -0.52, "BEEF-vdW": -0.45, "r²SCAN+rVV10": -0.57, "range": "0.12 eV, 23% of their mean size", "signs": "agree"}, "energy_over_that_at_4.2_Å_eV": {"rev-vdW-DF2": -0.05, "RPBE": -0.05, "BEEF-vdW": -0.05, "r²SCAN+rVV10": -0.05, "range": "0.00 eV, of values near zero", "signs": "agree"}, "in_rev-vdW-DF2": {"move_off_the_site_Å": 0.07, "height_over_the_clean_face's_outermost_atoms_Å": -2.05, "nearest_neighbours_Å": {"Ru": [2.61, 2.61, 2.62, 2.62, 2.63, 2.63, 2.66, 2.66], "Al": [2.99, 2.99, 2.99, 2.99, 3.03, 3.03]}, "bader_charge_e": 1.25, "largest_move_of_a_film_atom_Å": 0.09, "it_and_its_neighbours_Å": "Ta 0.00 0.00 -2.05; Ru 0.51 -1.45 0.06; Ru -0.51 1.45 0.06; Ru -1.51 -2.14 -2.09; Ru 1.51 2.14 -2.09; Ru -2.53 0.71 -2.10; Ru 2.53 -0.71 -2.10; Ru 0.51 -1.43 -4.24; Ru -0.51 1.43 -4.24; Al 1.00 -2.81 -2.11; Al -1.00 2.81 -2.11; Al 1.99 0.70 0.06; Al -1.99 -0.70 0.07; Al -2.00 -0.71 -4.21; Al 2.00 0.71 -4.22"}}, {"site_under_the_outermost_atoms_Å": 4.2, "the_guest_lies": "in the site", "formation_energy_eV": {"rev-vdW-DF2": -0.47, "RPBE": -0.47, "BEEF-vdW": -0.4, "r²SCAN+rVV10": -0.52, "range": "0.12 eV, 26% of their mean size", "signs": "agree"}, "in_rev-vdW-DF2": {"move_off_the_site_Å": 0.01, "height_over_the_clean_face's_outermost_atoms_Å": -4.2, "nearest_neighbours_Å": {"Ru": [2.62, 2.62, 2.63, 2.63, 2.63, 2.63, 2.63, 2.63], "Al": [3.0, 3.0, 3.0, 3.0, 3.01, 3.01]}, "bader_charge_e": 1.24, "largest_move_of_a_film_atom_Å": 0.08, "it_and_its_neighbours_Å": "Ta 0.00 0.00 -4.20; Ru 1.51 2.15 -4.21; Ru -1.51 -2.15 -4.21; Ru -0.51 1.43 -2.06; Ru 0.51 -1.43 -2.06; Ru 2.53 -0.72 -4.21; Ru -2.53 0.72 -4.21; Ru 0.51 -1.43 -6.35; Ru -0.51 1.43 -6.35; Al -2.00 -0.71 -2.09; Al 2.00 0.71 -2.09; Al -1.00 2.83 -4.19; Al 1.00 -2.83 -4.19; Al -2.00 -0.71 -6.34; Al 2.00 0.71 -6.34"}}], "run_times": ["rev-vdW-DF2 single points on a crystal at several volumes in VASP, 3 runs (1 to 2 atoms): 364 to 398 s each on 16 vCPUs (AMD EPYC).", "RPBE single points on a crystal at several volumes in VASP, 3 runs (1 to 2 atoms): 19 to 29 s each on 16 vCPUs (AMD EPYC).", "BEEF-vdW single points on a crystal at several volumes in VASP, 3 runs (1 to 2 atoms): 347 to 386 s each on 16 vCPUs (AMD EPYC).", "r²SCAN+rVV10 single points on a crystal at several volumes in VASP, 3 runs (1 to 2 atoms): 96 to 100 s each on 16 vCPUs (AMD EPYC).", "a search with the learned potential PET-MAD, 4 runs (72 atoms): 30 to 50 s each on 16 vCPUs (AMD EPYC, Intel Xeon).", "rev-vdW-DF2 relaxation of a slab in VASP, with the learned potential PET-MAD choosing the steps, 5 runs (72 atoms): 670 to 1,277 s each on 16 vCPUs (AMD EPYC, Intel Xeon).", "rev-vdW-DF2 single point on a slab in VASP, with Bader's charges by critic2, 4 runs (72 atoms): 662 to 816 s each on 16 vCPUs (AMD EPYC, Intel Xeon).", "RPBE, BEEF-vdW and r²SCAN+rVV10 single points on a slab in VASP, 4 runs (72 atoms): 2,503 to 5,087 s each on 16 vCPUs (AMD EPYC, Intel Xeon).", "rev-vdW-DF2 test for spin in VASP, 4 runs (72 atoms): 1,592 to 2,730 s each on 16 vCPUs (AMD EPYC, Intel Xeon)."]}